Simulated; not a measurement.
{"material": "amorphous Ti₀.₇Be₀.₃O₁.₇ on Si", "family": "amorphous insulators on silicon, germanium and other cubic channels", "design": {"channel": "Si", "host": "Ti", "guest": "Be", "share": 0.3, "nitrogen": 0}, "what": "one periodic stack of amorphous Ti₀.₇Be₀.₃O₁.₇ and Si(001), with two interfaces", "formula": "Be14Ti32O94Si88", "method": "A stack is periodic, with two abrupt interfaces on Si(001), and has no native oxide, interlayer, hydrogen or fixed charge. The insulator has just enough extra anions to take the electrons of the faces' cut bonds. The insulator was melted and quenched between the faces by the learned potential PET-MAD, with every mass set to 25 u, under restraints that keep the channel whole, its back bonds free of anions, the anions apart and the film unpolarised. Then r²SCAN relaxed it for up to about eight steps at one k-point, with the channel's inner planes held, and lined up the two sides by the potentials at their atoms. The insulator's edges are medians over 6 cells of the glass alone, which PET-MAD quenched and r²SCAN relaxed. They are from PBE0 with 1/ε∞ of exact exchange, in one snapshot of PET-MAD's zero-point and 300 K vibrations. The channel's edges are HSE06's at r²SCAN's lattice, with the valence edge raised as spin–orbit coupling raises r²SCAN's. The code is our DFT code, but for the channel's lattice and spin–orbit shift and the glass's ε∞, which are VASP's.", "check_against_measurements": {"summary": "This method failed its check, against internal photoemission from one group on 12 channels and photoemission from seven groups on silicon. Between channels, a change in the insulator's conduction edge over the channel's valence edge was 0.68 eV off (root mean square), where 0.5 was allowed and predicting no change gives 0.70. A change of insulator was 0.69 eV off for electrons, against 0.64, and 0.87 for holes, against 0.92. Without silica, both were about twice as far off as predicting no change. Against internal photoemission, the conduction edges of insulators other than silica lay 0.5 eV too low on silicon, on average, and 0.5 eV too high on germanium. Barriers for holes were 0.7 eV too high on average, and Al₂O₃'s and HfO₂'s on silicon 0.9 to 2.3 eV too high. Nine of the alloy channels weren't compared, SiGe among them. The channel's gap, which the barrier for electrons subtracts, is unchecked, as are the density, the permittivity and the bonds.", "properties": {}}, "caveats": ["The potential feels no long-range field, and it sets where the ions near the interface end up, and so the interface's dipole. Melting eight pairs again in r²SCAN moved their mean barriers by up to 0.7 eV, and the standard errors leave that out.", "A stack has a gap if r²SCAN gives it over 0.3 eV at its one k-point. The others are averaged in, and the mean is unsound if they are the majority.", "By our own rule, a cell is partly crystallised if its cations' strongest Bragg peak is over half a perfect crystal's. Glassy ones have 0.15 to 0.4 of it, and some lie between.", "The hybrid's gaps of these glasses can miss those of real films by about 2 eV either way. Silica's is 9.9 eV against a measured 8.9 (Afanas'ev and Stesmans, 2000)."], "against_photoemission": "This very pair wasn't compared. In the check's TiO₂ on Si, the barrier for holes is 1.13 eV above one group's measured value. This design may miss by another amount.", "this_stack": {"electron_barrier_ev": 0.432, "hole_barrier_ev": 3.241, "r2scan_gap_at_one_k_point_ev": 0.387}, "mean_of_all_stacks": {"electron_barrier_ev": null, "hole_barrier_ev": null, "percent_with_a_gap": 20.0}, "partly_crystallised": false, "strongest_bragg_peak_of_the_cations": 0.231, "mean_atom_of_the_channel_faces": {"bonds_to_insulator_anions": 2.0, "bonds_to_insulator_cations": 0.0, "bonds_along_the_face": 0.0, "share_with_under_four_bonds": 0.0}, "largest_force_left_ev_angstrom": 0.056, "quench_ps": 14.1, "structure_from_learned_potential": {"lattice_angstrom": [[10.88, 0.0, 0.0], [0.0, 10.88, 0.0], [0.0, 0.0, 31.228]], "sites_fractional": [["Si", 0.9765, 0.9858, 0.4333], ["Si", 0.2719, 0.2804, 0.4399], ["Si", 0.0047, 0.5288, 0.4263], ["Si", 0.2267, 0.7226, 0.4341], ["Si", 0.511, 0.0212, 0.4487], ["Si", 0.7144, 0.2348, 0.4384], ["Si", 0.4888, 0.4772, 0.4341], ["Si", 0.7803, 0.7728, 0.4361], ["Si", 0.1218, 0.3725, 0.3934], ["Si", 0.3744, 0.1246, 0.3986], ["Si", 0.126, 0.8777, 0.3931], ["Si", 0.3791, 0.6238, 0.3929], ["Si", 0.6175, 0.3663, 0.3888], ["Si", 0.8625, 0.1275, 0.3936], ["Si", 0.6198, 0.88, 0.3995], ["Si", 0.8668, 0.6357, 0.3852], ["Si", 0.9964, 0.2472, 0.35], ["Si", 0.2519, 0.0034, 0.3509], ["Si", 0.0044, 0.7553, 0.3465], ["Si", 0.2499, 0.4987, 0.3492], ["Si", 0.4924, 0.2418, 0.3481], ["Si", 0.7431, 0.9979, 0.3502], ["Si", 0.5029, 0.7535, 0.3512], ["Si", 0.7448, 0.4966, 0.3475], ["Si", 0.125, 0.125, 0.3048], ["Si", 0.375, 0.375, 0.3048], ["Si", 0.125, 0.625, 0.3048], ["Si", 0.375, 0.875, 0.3048], ["Si", 0.625, 0.125, 0.3048], ["Si", 0.875, 0.375, 0.3048], ["Si", 0.625, 0.625, 0.3048], ["Si", 0.875, 0.875, 0.3048], ["Si", 0.0, 0.0, 0.2613], ["Si", 0.25, 0.25, 0.2613], ["Si", 0.0, 0.5, 0.2613], ["Si", 0.25, 0.75, 0.2613], ["Si", 0.5, 0.0, 0.2613], ["Si", 0.75, 0.25, 0.2613], ["Si", 0.5, 0.5, 0.2613], ["Si", 0.75, 0.75, 0.2613], ["Si", 0.125, 0.375, 0.2177], ["Si", 0.375, 0.125, 0.2177], ["Si", 0.125, 0.875, 0.2177], ["Si", 0.375, 0.625, 0.2177], ["Si", 0.625, 0.375, 0.2177], ["Si", 0.875, 0.125, 0.2177], ["Si", 0.625, 0.875, 0.2177], ["Si", 0.875, 0.625, 0.2177], ["Si", 0.0, 0.25, 0.1742], ["Si", 0.25, 0.0, 0.1742], ["Si", 0.0, 0.75, 0.1742], ["Si", 0.25, 0.5, 0.1742], ["Si", 0.5, 0.25, 0.1742], ["Si", 0.75, 0.0, 0.1742], ["Si", 0.5, 0.75, 0.1742], ["Si", 0.75, 0.5, 0.1742], ["Si", 0.125, 0.125, 0.1306], ["Si", 0.375, 0.375, 0.1306], ["Si", 0.125, 0.625, 0.1306], ["Si", 0.375, 0.875, 0.1306], ["Si", 0.625, 0.125, 0.1306], ["Si", 0.875, 0.375, 0.1306], ["Si", 0.625, 0.625, 0.1306], ["Si", 0.875, 0.875, 0.1306], ["Si", 0.9934, 0.0032, 0.0859], ["Si", 0.2518, 0.2496, 0.0882], ["Si", 0.0005, 0.4969, 0.0877], ["Si", 0.249, 0.7544, 0.0867], ["Si", 0.5016, 0.9954, 0.0857], ["Si", 0.7488, 0.251, 0.0856], ["Si", 0.4974, 0.5004, 0.0879], ["Si", 0.7497, 0.7527, 0.0856], ["Si", 0.1296, 0.374, 0.045], ["Si", 0.3692, 0.1202, 0.0449], ["Si", 0.1162, 0.8751, 0.0433], ["Si", 0.3809, 0.6314, 0.0449], ["Si", 0.6121, 0.3704, 0.0436], ["Si", 0.8735, 0.1297, 0.0393], ["Si", 0.6272, 0.8752, 0.0387], ["Si", 0.8728, 0.6178, 0.0446], ["Si", 0.0297, 0.2345, 0.9993], ["Si", 0.2243, 0.0186, 0.0019], ["Si", 0.0156, 0.7226, 0.002], ["Si", 0.2346, 0.5246, 0.0056], ["Si", 0.5001, 0.2288, 0.9994], ["Si", 0.7219, 0.0312, 0.9948], ["Si", 0.5268, 0.7201, 0.9969], ["Si", 0.7281, 0.5075, 0.0033], ["Ti", 0.0836, 0.0478, 0.617], ["Ti", 0.4909, 0.6808, 0.697], ["O", 0.7757, 0.4416, 0.9591], ["O", 0.0662, 0.2586, 0.7321], ["Ti", 0.3063, 0.083, 0.8155], ["Ti", 0.7666, 0.3062, 0.5448], ["O", 0.5845, 0.6059, 0.5818], ["O", 0.4254, 0.7589, 0.7986], ["O", 0.6054, 0.6275, 0.7312], ["Ti", 0.5917, 0.4921, 0.8401], ["O", 0.094, 0.5649, 0.9025], ["O", 0.3757, 0.3877, 0.4509], ["O", 0.4105, 0.2382, 0.8207], ["O", 0.4246, 0.1701, 0.5824], ["O", 0.3115, 0.0922, 0.8811], ["O", 0.3567, 0.6298, 0.8855], ["Ti", 0.2547, 0.5095, 0.9039], ["Ti", 0.9378, 0.8113, 0.5965], ["O", 0.8698, 0.7443, 0.6481], ["O", 0.6814, 0.0452, 0.5787], ["O", 0.7616, 0.5501, 0.6448], ["O", 0.6822, 0.7904, 0.7902], ["O", 0.8613, 0.4276, 0.868], ["Ti", 0.8655, 0.3551, 0.9216], ["Be", 0.8155, 0.0511, 0.5693], ["O", 0.4484, 0.9689, 0.4915], ["Be", 0.7177, 0.6507, 0.7635], ["Ti", 0.0216, 0.7144, 0.9005], ["O", 0.7016, 0.8944, 0.8711], ["O", 0.263, 0.8666, 0.5523], ["O", 0.6132, 0.1341, 0.9906], ["O", 0.5365, 0.0261, 0.6543], ["O", 0.0874, 0.8765, 0.6346], ["Ti", 0.3042, 0.7487, 0.8387], ["Ti", 0.5311, 0.0379, 0.5979], ["O", 0.6341, 0.6163, 0.9904], ["O", 0.9318, 0.2579, 0.8046], ["O", 0.0479, 0.7344, 0.5602], ["O", 0.5545, 0.1284, 0.8906], ["O", 0.2017, 0.6388, 0.8204], ["O", 0.9332, 0.425, 0.6787], ["Ti", 0.5707, 0.1759, 0.8034], ["Ti", 0.3691, 0.4793, 0.7566], ["Ti", 0.8046, 0.2707, 0.8371], ["Ti", 0.4356, 0.2572, 0.8947], ["O", 0.2886, 0.3649, 0.8765], ["O", 0.1818, 0.8667, 0.7214], ["O", 0.9893, 0.5423, 0.8014], ["O", 0.2616, 0.7403, 0.4837], ["Be", 0.4828, 0.3019, 0.5725], ["O", 0.8815, 0.8778, 0.4503], ["O", 0.7386, 0.5767, 0.8126], ["Be", 0.4696, 0.7203, 0.903], ["Ti", 0.0688, 0.1743, 0.7817], ["O", 0.225, 0.0736, 0.7663], ["O", 0.9184, 0.9762, 0.5921], ["Ti", 0.5307, 0.8658, 0.7775], ["O", 0.6128, 0.2954, 0.5526], ["O", 0.5066, 0.859, 0.7202], ["O", 0.7569, 0.0055, 0.9453], ["O", 0.1785, 0.2095, 0.826], ["Ti", 0.7503, 0.5182, 0.4862], ["O", 0.4818, 0.0173, 0.8009], ["O", 0.8818, 0.6867, 0.8649], ["O", 0.114, 0.6249, 0.436], ["O", 0.6358, 0.3438, 0.6785], ["O", 0.0222, 0.7778, 0.7809], ["Ti", 0.0632, 0.3008, 0.6783], ["Ti", 0.1181, 0.9056, 0.7746], ["O", 0.1264, 0.1251, 0.9867], ["O", 0.1565, 0.5235, 0.5225], ["O", 0.9932, 0.3026, 0.9543], ["O", 0.4802, 0.5567, 0.6555], ["Ti", 0.4433, 0.5369, 0.5944], ["O", 0.6606, 0.3386, 0.8156], ["O", 0.2386, 0.0913, 0.6345], ["Be", 0.5652, 0.2935, 0.7179], ["O", 0.5933, 0.6565, 0.8731], ["O", 0.4466, 0.3769, 0.7176], ["O", 0.8537, 0.6428, 0.7379], ["O", 0.1473, 0.8218, 0.8925], ["O", 0.4782, 0.7491, 0.9508], ["O", 0.7547, 0.6869, 0.4774], ["O", 0.9654, 0.7541, 0.9538], ["Be", 0.3914, 0.9152, 0.5332], ["O", 0.3991, 0.4193, 0.5482], ["O", 0.2831, 0.9574, 0.9594], ["O", 0.4464, 0.3629, 0.6221], ["Ti", 0.1804, 0.7854, 0.673], ["Ti", 0.2994, 0.2433, 0.622], ["Be", 0.3602, 0.8031, 0.5989], ["Ti", 0.025, 0.1683, 0.5189], ["O", 0.2371, 0.912, 0.8239], ["O", 0.1039, 0.0965, 0.5614], ["O", 0.3288, 0.6578, 0.58], ["O", 0.582, 0.5124, 0.4725], ["O", 0.0073, 0.1685, 0.6484], ["O", 0.2326, 0.4248, 0.7896], ["O", 0.78, 0.4834, 0.5391], ["Ti", 0.7004, 0.0553, 0.8908], ["Ti", 0.2403, 0.3794, 0.5317], ["O", 0.3487, 0.6159, 0.7269], ["O", 0.7214, 0.116, 0.8297], ["O", 0.8597, 0.1505, 0.5359], ["O", 0.4631, 0.8915, 0.5775], ["O", 0.4736, 0.5049, 0.8026], ["Ti", 0.9121, 0.6134, 0.6831], ["Ti", 0.7204, 0.7433, 0.8485], ["O", 0.2217, 0.3299, 0.6668], ["O", 0.6181, 0.129, 0.4569], ["O", 0.938, 0.5076, 0.4732], ["O", 0.0189, 0.3345, 0.5241], ["Be", 0.1305, 0.5271, 0.8034], ["Be", 0.4976, 0.4139, 0.6673], ["Ti", 0.2803, 0.9399, 0.9017], ["O", 0.1279, 0.6253, 0.9945], ["O", 0.8121, 0.3138, 0.6032], ["Be", 0.8789, 0.5461, 0.8347], ["O", 0.6002, 0.78, 0.6534], ["O", 0.5343, 0.3892, 0.8839], ["O", 0.7611, 0.3254, 0.4774], ["O", 0.7847, 0.7693, 0.5749], ["Be", 0.2701, 0.3226, 0.8268], ["O", 0.224, 0.2532, 0.489], ["O", 0.8048, 0.2134, 0.8979], ["Be", 0.0259, 0.4679, 0.5105], ["Ti", 0.2044, 0.7172, 0.5393], ["Ti", 0.6979, 0.6935, 0.6157], ["O", 0.593, 0.1917, 0.7491], ["Be", 0.5523, 0.9037, 0.6747], ["O", 0.334, 0.7859, 0.6497], ["Be", 0.9605, 0.6566, 0.7728], ["O", 1.0, 0.0238, 0.7815], ["O", 0.0734, 0.6466, 0.6823], ["O", 0.0349, 0.0656, 0.4719], ["Ti", 0.7805, 0.3868, 0.6516], ["O", 0.2871, 0.4787, 0.9594], ["O", 0.4047, 0.847, 0.8825], ["O", 0.4369, 0.2614, 0.9532], ["O", 0.2027, 0.3167, 0.5831]]}, "structure_after_r2scan": {"lattice_angstrom": [[10.88, 0.0, 0.0], [0.0, 10.88, 0.0], [0.0, 0.0, 31.228]], "sites_fractional": [["Si", 0.9773, 0.9862, 0.4327], ["Si", 0.267, 0.2811, 0.4371], ["Si", 0.0073, 0.5307, 0.426], ["Si", 0.2272, 0.7252, 0.4325], ["Si", 0.5145, 0.0213, 0.4464], ["Si", 0.7162, 0.2339, 0.4377], ["Si", 0.4874, 0.4749, 0.4352], ["Si", 0.7832, 0.7728, 0.4351], ["Si", 0.1212, 0.3755, 0.3918], ["Si", 0.3749, 0.1255, 0.3984], ["Si", 0.1264, 0.8798, 0.3926], ["Si", 0.3803, 0.6235, 0.3936], ["Si", 0.6154, 0.3651, 0.3894], ["Si", 0.8635, 0.1278, 0.3935], ["Si", 0.6218, 0.8794, 0.3993], ["Si", 0.8676, 0.6352, 0.3849], ["Si", 0.9963, 0.247, 0.3494], ["Si", 0.2526, 0.004, 0.3502], ["Si", 0.0053, 0.7554, 0.3463], ["Si", 0.2518, 0.5004, 0.3487], ["Si", 0.4923, 0.2418, 0.3476], ["Si", 0.744, 0.9981, 0.3499], ["Si", 0.5038, 0.753, 0.351], ["Si", 0.7437, 0.4961, 0.3477], ["Si", 0.125, 0.125, 0.3048], ["Si", 0.375, 0.375, 0.3048], ["Si", 0.125, 0.625, 0.3048], ["Si", 0.375, 0.875, 0.3048], ["Si", 0.625, 0.125, 0.3048], ["Si", 0.875, 0.375, 0.3048], ["Si", 0.625, 0.625, 0.3048], ["Si", 0.875, 0.875, 0.3048], ["Si", 0.0, 0.0, 0.2613], ["Si", 0.25, 0.25, 0.2613], ["Si", 0.0, 0.5, 0.2613], ["Si", 0.25, 0.75, 0.2613], ["Si", 0.5, 0.0, 0.2613], ["Si", 0.75, 0.25, 0.2613], ["Si", 0.5, 0.5, 0.2613], ["Si", 0.75, 0.75, 0.2613], ["Si", 0.125, 0.375, 0.2177], ["Si", 0.375, 0.125, 0.2177], ["Si", 0.125, 0.875, 0.2177], ["Si", 0.375, 0.625, 0.2177], ["Si", 0.625, 0.375, 0.2177], ["Si", 0.875, 0.125, 0.2177], ["Si", 0.625, 0.875, 0.2177], ["Si", 0.875, 0.625, 0.2177], ["Si", 0.0, 0.25, 0.1742], ["Si", 0.25, 0.0, 0.1742], ["Si", 0.0, 0.75, 0.1742], ["Si", 0.25, 0.5, 0.1742], ["Si", 0.5, 0.25, 0.1742], ["Si", 0.75, 0.0, 0.1742], ["Si", 0.5, 0.75, 0.1742], ["Si", 0.75, 0.5, 0.1742], ["Si", 0.125, 0.125, 0.1306], ["Si", 0.375, 0.375, 0.1306], ["Si", 0.125, 0.625, 0.1306], ["Si", 0.375, 0.875, 0.1306], ["Si", 0.625, 0.125, 0.1306], ["Si", 0.875, 0.375, 0.1306], ["Si", 0.625, 0.625, 0.1306], ["Si", 0.875, 0.875, 0.1306], ["Si", 0.9962, 0.0015, 0.086], ["Si", 0.2534, 0.2491, 0.0883], ["Si", 0.0027, 0.4963, 0.087], ["Si", 0.2523, 0.7511, 0.0864], ["Si", 0.5039, 0.9946, 0.086], ["Si", 0.7511, 0.2495, 0.0858], ["Si", 0.499, 0.4998, 0.0874], ["Si", 0.7533, 0.7501, 0.0857], ["Si", 0.1352, 0.3752, 0.044], ["Si", 0.3743, 0.1219, 0.0451], ["Si", 0.1212, 0.8745, 0.0435], ["Si", 0.3855, 0.631, 0.043], ["Si", 0.6175, 0.3709, 0.0436], ["Si", 0.8783, 0.13, 0.0394], ["Si", 0.6326, 0.8751, 0.0396], ["Si", 0.8778, 0.6189, 0.043], ["Si", 0.0371, 0.2323, 0.0], ["Si", 0.2302, 0.0186, 0.0033], ["Si", 0.0239, 0.7237, 0.001], ["Si", 0.2409, 0.5235, 0.0031], ["Si", 0.5085, 0.2284, 1.0], ["Si", 0.7278, 0.0305, 0.9963], ["Si", 0.5364, 0.7225, 0.9973], ["Si", 0.7327, 0.5071, 0.0029], ["Ti", 0.0939, 0.0458, 0.6155], ["Ti", 0.5218, 0.6637, 0.6985], ["O", 0.7825, 0.4391, 0.9586], ["O", 0.1037, 0.2562, 0.7303], ["Ti", 0.3297, 0.0745, 0.8154], ["Ti", 0.7963, 0.3052, 0.543], ["O", 0.6017, 0.6033, 0.5818], ["O", 0.4346, 0.7464, 0.801], ["O", 0.6375, 0.6101, 0.7316], ["Ti", 0.6179, 0.4871, 0.8406], ["O", 0.1008, 0.5595, 0.9064], ["O", 0.3701, 0.3879, 0.4559], ["O", 0.433, 0.2319, 0.8207], ["O", 0.4477, 0.1636, 0.5806], ["O", 0.3296, 0.0833, 0.8809], ["O", 0.385, 0.6286, 0.8892], ["Ti", 0.2681, 0.5123, 0.8996], ["Ti", 0.9525, 0.8054, 0.5963], ["O", 0.8863, 0.7414, 0.6484], ["O", 0.6983, 0.0324, 0.5806], ["O", 0.7817, 0.5455, 0.6449], ["O", 0.6952, 0.7814, 0.7907], ["O", 0.8806, 0.4214, 0.8673], ["Ti", 0.8767, 0.3539, 0.9222], ["Be", 0.8292, 0.0432, 0.5672], ["O", 0.4523, 0.9663, 0.4893], ["Be", 0.745, 0.6427, 0.7649], ["Ti", 0.0429, 0.7103, 0.9002], ["O", 0.7266, 0.8919, 0.8705], ["O", 0.2798, 0.8528, 0.5535], ["O", 0.6186, 0.1321, 0.9894], ["O", 0.5446, 0.0117, 0.6544], ["O", 0.0989, 0.8765, 0.6341], ["Ti", 0.316, 0.7406, 0.8436], ["Ti", 0.5467, 0.0267, 0.5977], ["O", 0.6385, 0.6143, 0.9885], ["O", 0.9562, 0.2455, 0.8033], ["O", 0.0632, 0.722, 0.5616], ["O", 0.5731, 0.128, 0.8896], ["O", 0.2225, 0.6045, 0.8363], ["O", 0.9511, 0.4207, 0.6798], ["Ti", 0.5938, 0.1689, 0.8038], ["Ti", 0.3948, 0.4654, 0.757], ["Ti", 0.829, 0.2621, 0.8366], ["Ti", 0.4556, 0.259, 0.8949], ["O", 0.3106, 0.3626, 0.8754], ["O", 0.2176, 0.8662, 0.7174], ["O", 0.0147, 0.5342, 0.8016], ["O", 0.2641, 0.7415, 0.4827], ["Be", 0.5118, 0.2941, 0.5719], ["O", 0.8836, 0.8781, 0.4502], ["O", 0.7643, 0.5705, 0.8123], ["Be", 0.4933, 0.7217, 0.9041], ["Ti", 0.0955, 0.1675, 0.779], ["O", 0.2557, 0.0706, 0.7647], ["O", 0.9333, 0.9699, 0.59], ["Ti", 0.5417, 0.8522, 0.7793], ["O", 0.6438, 0.2849, 0.5554], ["O", 0.5205, 0.8408, 0.7214], ["O", 0.7651, 0.0028, 0.9465], ["O", 0.201, 0.2014, 0.8248], ["Ti", 0.7539, 0.5165, 0.4856], ["O", 0.5037, 0.0086, 0.8011], ["O", 0.9065, 0.6835, 0.8633], ["O", 0.1147, 0.6283, 0.4361], ["O", 0.6533, 0.3321, 0.6763], ["O", 0.0734, 0.7608, 0.7786], ["Ti", 0.0804, 0.2976, 0.6762], ["Ti", 0.1525, 0.9006, 0.7704], ["O", 0.1321, 0.1224, 0.9858], ["O", 0.171, 0.5099, 0.5191], ["O", 0.0025, 0.3019, 0.9545], ["O", 0.5014, 0.5462, 0.6554], ["Ti", 0.4616, 0.5294, 0.5933], ["O", 0.6853, 0.332, 0.8161], ["O", 0.2522, 0.0901, 0.6299], ["Be", 0.5846, 0.2822, 0.7162], ["O", 0.6182, 0.653, 0.8733], ["O", 0.4648, 0.3637, 0.7158], ["O", 0.882, 0.643, 0.7392], ["O", 0.1803, 0.8117, 0.8897], ["O", 0.4974, 0.7634, 0.9507], ["O", 0.7577, 0.6846, 0.476], ["O", 0.9829, 0.7608, 0.9516], ["Be", 0.4048, 0.9087, 0.5311], ["O", 0.4353, 0.4135, 0.5458], ["O", 0.2946, 0.9555, 0.9614], ["O", 0.4628, 0.3558, 0.6204], ["Ti", 0.1978, 0.7831, 0.6694], ["Ti", 0.3145, 0.2386, 0.615], ["Be", 0.3703, 0.7991, 0.5932], ["Ti", 0.0376, 0.1711, 0.5173], ["O", 0.2612, 0.9056, 0.8206], ["O", 0.1129, 0.0952, 0.5601], ["O", 0.3446, 0.6407, 0.5754], ["O", 0.5829, 0.5101, 0.4728], ["O", 0.0189, 0.1636, 0.6488], ["O", 0.2561, 0.417, 0.7894], ["O", 0.7881, 0.4842, 0.5383], ["Ti", 0.7186, 0.0535, 0.8921], ["Ti", 0.2805, 0.3828, 0.5229], ["O", 0.3781, 0.6036, 0.7286], ["O", 0.7431, 0.1094, 0.8292], ["O", 0.8714, 0.1417, 0.5344], ["O", 0.4812, 0.8834, 0.5742], ["O", 0.5005, 0.4957, 0.8025], ["Ti", 0.9316, 0.6102, 0.6832], ["Ti", 0.7433, 0.741, 0.849], ["O", 0.2281, 0.3354, 0.6562], ["O", 0.6194, 0.1295, 0.4567], ["O", 0.9462, 0.5049, 0.4733], ["O", 0.9969, 0.3334, 0.5269], ["Be", 0.1542, 0.5138, 0.8067], ["Be", 0.5157, 0.4025, 0.6659], ["Ti", 0.3052, 0.9351, 0.9043], ["O", 0.1344, 0.6253, 0.9929], ["O", 0.8418, 0.3162, 0.6032], ["Be", 0.9021, 0.5403, 0.8345], ["O", 0.6155, 0.7696, 0.6544], ["O", 0.559, 0.387, 0.8844], ["O", 0.767, 0.3245, 0.4763], ["O", 0.8008, 0.7623, 0.5747], ["Be", 0.2936, 0.3143, 0.8265], ["O", 0.2114, 0.2544, 0.4861], ["O", 0.8226, 0.2084, 0.8973], ["Be", 0.034, 0.4585, 0.5099], ["Ti", 0.2158, 0.7049, 0.5376], ["Ti", 0.7149, 0.6865, 0.6156], ["O", 0.6159, 0.1867, 0.7495], ["Be", 0.5605, 0.8905, 0.6754], ["O", 0.3426, 0.7788, 0.6428], ["Be", 0.9936, 0.6485, 0.7726], ["O", 0.0297, 0.0144, 0.775], ["O", 0.0916, 0.6439, 0.6805], ["O", 0.0396, 0.0643, 0.4714], ["Ti", 0.8007, 0.381, 0.6512], ["O", 0.2921, 0.4805, 0.956], ["O", 0.4271, 0.8436, 0.8805], ["O", 0.4487, 0.2632, 0.9529], ["O", 0.2321, 0.3061, 0.5709]]}, "definitions": "The barrier for holes is the channel's valence edge less the insulator's, and that for electrons is the insulator's conduction edge less the channel's. By our own rule, the glass's valence edge passes over one filled level for every 20 anions, which in oxides usually puts it 0.2 to 0.7 eV under the highest, and with nitrogen can put it further. Its conduction edge passes over up to as many empty levels that are spread over fewer than ten atoms.", "notes_on_the_results": {"why_null": "Most of this design's stacks have no gap, so charge can cross their interfaces and pin the line-up. The mean barriers are left null, as are those of each stack with no gap."}, "run_times": ["r²SCAN and HSE06 on the channel's crystal in our DFT code (8 atoms): 26 s on 16 vCPUs (Intel Xeon).", "melt, quench and vibrations of the glass with PET-MAD, 6 runs (108 atoms): 2,177 to 2,855 s each on 4 vCPUs (AMD EPYC).", "r²SCAN relaxation of the glass in our DFT code, 6 runs (108 atoms): 207 to 494 s each on 16 vCPUs (Intel Xeon).", "levels of the glass in our DFT code, once with HSE06 and twice with dielectric-dependent PBE0, 6 runs (108 atoms): 280 to 681 s each on 16 vCPUs (AMD EPYC, Intel Xeon).", "melt and quench of the insulator on the channel with PET-MAD, 10 runs (228 atoms): 713 to 1,749 s each on 16 vCPUs (AMD EPYC, Intel Xeon).", "r²SCAN relaxation of the stack in our DFT code, 10 runs (228 atoms): 120 to 302 s each on 16 vCPUs (AMD EPYC, Intel Xeon)."]}